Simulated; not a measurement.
{"formula": "Yb2Co3Ga9", "space_group": "Cmcm", "property": "plasma frequency and Fermi velocity", "method": {"name": "r²SCAN", "program": "The DFT code and BoltzTraP2 26.3.1", "known_error": "In our tests on 28 metals, its plasma frequencies missed the measured ones by 13% in the median and were mostly too high, most of all in the magnets Fe and FeSn, at 1.7 and 2.6 times the measured."}, "notes": ["BoltzTraP2 interpolated the bands from 596 irreducible k-points. The sums over the Fermi surface are at 300 K, without spin–orbit coupling. The plasma frequency is Drude's, unscreened. All electrons are taken to have one mean free path λ, which isn't calculated. Correlations that make electrons heavier are left out.", "The remaining notes are on the crystal's structure and ground state.", "r²SCAN binds trivalent Yb too weakly, by about 0.6 eV for each Yb atom beyond its usual error, and divalent YbCl₂ by 0.4, in our tests against measurement. It also puts Yb's filled 4f levels too high, which narrows the gap of a compound of divalent Yb or closes it. r²SCAN puts the magnetic metals Cr, Fe and Co too low in energy beside many of their compounds, so one that has been made can seem unstable, most of all where that element is among its competing phases."], "caution": "The crystal's structure or ground state is in some doubt; see the notes after the results.", "structure": {"cell": {"a": 12.51, "b": 7.268, "c": 9.437}, "sites": [["Yb", "8g", 0.165, 0.1666, 0.25], ["Co", "4a", 0, 0, 0], ["Co", "8e", 0.3288, 0, 0], ["Ga", "4c", 0, 0.8789, 0.25], ["Ga", "8f", 0, 0.3361, 0.0598], ["Ga", "8g", 0.1079, 0.5579, 0.25], ["Ga", "16h", 0.1656, 0.1684, 0.5679]], "relaxed_in": "r²SCAN", "starting_structure": "a calculated one from the Materials Project"}, "values": {"plasma_frequency_eV": 2.59, "rms_fermi_velocity_1e5_m_per_s": 2.48, "resistivity_times_mean_free_path_1e-16_ohm_m2": 19.8, "lowest_plasma_frequency_eV": 1.86, "highest_plasma_frequency_eV": 2.99, "resistivity_times_mean_free_path_along_best_axis_1e-16_ohm_m2": 15.7, "resistivity_times_mean_free_path_along_worst_axis_1e-16_ohm_m2": 33.6}, "ground_state": {"method": "r²SCAN", "program": "dft", "energy_above_hull_meV_per_atom": 5, "magnetic_order": "none"}, "notes_on_the_results": {"notes": ["The plasma frequency is 2.99 eV along b, 2.77 along a and 1.86 along c, with a root mean square of 2.59. On their own k-mesh, these sums have 0.64 states per eV and atom at the Fermi level.", "The resistivity times λ is 15.7 × 10⁻¹⁶ Ω m² along b, 17.1 along a and 33.6 along c, with a harmonic mean of 19.8.", "The remaining notes are on the crystal's structure and ground state.", "Spin–orbit coupling takes the ground state's density of states at the Fermi level from 0.64 to 1.08 per eV per atom. So large a change may come from a sharp peak, and is then unreliable."]}, "run_times": {"this_property": ["r²SCAN single point with band energies, 8 runs (28 atoms, 128 k-points): from 20 s (bands at 40 k-points) to 2.1 min (bands at 320 k-points) on 16 vCPUs, summing to 10 min.", "BoltzTraP2, band interpolation and Boltzmann transport, 4 runs (28 atoms, 34 bands): from 5 s (40 irreducible k-points) to 8 s (596 irreducible k-points) on 4 vCPUs (Intel Xeon), summing to 24 s.", "Together these used 2.7 vCPU-hours."]}}